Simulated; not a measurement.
{"property": "capture of carriers at a defect's level", "host": "monoclinic HfO₂", "formula": "HfO2", "space_group": "P2_1/c", "defect": "Lu on a site of Hf next to Ti on a site of Hf", "symbol": "Lu_Hf–Ti_Hf", "level": "(+2/+1)", "series": ["Capture at the levels of Lu_Hf–Ti_Hf in monoclinic HfO₂", "Capture at the (+2/+1) level of Lu_Hf in monoclinic HfO₂, alone and with a neighbouring defect", "Capture at the (+2/+1) level of Ti_Hf in monoclinic HfO₂, alone and with a neighbouring defect"], "method": "Every value is calculated by DFT, and not measured, in our plane-wave PAW DFT code. Each is under its method's name: the screened hybrid HSE06; DD-r²SCAN, which is r²SCAN with a share of 1/ε∞ = 0.22 of unscreened exact exchange; the middle-range hybrid HISS; or plain r²SCAN, whose gap is too narrow. The cell has 144 sites, on r²SCAN's lattice, with one mean-value k-point and smooth cutoffs centred on 510 eV (HSE06 and HISS) and 540 eV (DD-r²SCAN and r²SCAN). Each charge's start came from a search of many sites, shapes and spins in r²SCAN and HSE06, on an earlier build. HSE06 relaxed those starts. To find two states that a downhill path joins, one charge's structure is then given the other charge and relaxed. Each method relaxed both states at those spins, and followed each along the line through the minima, with closed shells kept unpolarised. Lower electronic states were searched for at both minima's structures, and not at the other points. The points take a looser SCF tolerance than the default, which moved a test's energy by under 0.2 meV. Where the carrier leaves its orbital on the defect, the difference of the two curves is extended as a straight line. Levels have Kumagai and Oba's correction (Phys. Rev. B 89, 195205), and count from that method's own band edges. The ions beyond the cell are added, as a second vibration that a point charge displaces, to the relaxation energies, Huang–Rhys factors, light, barriers and cross-sections. Cross-sections follow Alkauskas, Yan and Van de Walle (Phys. Rev. B 90, 075202), on each method's anharmonic curves. All take HSE06's electron–phonon coupling with the bands within 26 meV of the edge, uncorrected for the cell's charge, and a point charge's Sommerfeld factor at HSE06's harmonic mean mass. That analysis is by our own code. There is no spin–orbit coupling, dispersion term, vibrational entropy or narrowing of the gap by vibrations.", "lab_check": {"result": "This kind missed most of the marks that were set before it was compared with measurements. Only its levels passed. The figures are HSE06's, mostly for Si, Ge and GaN, and no gate oxide or silicon nitride was checked.", "levels": "Passed in HSE06 and DD-r²SCAN, and missed in the other two. 55 of 57 were found, and missed by 0.13 eV on average (10% of the gap), and by up to 0.67. DD-r²SCAN's missed by 0.13, HISS's by 0.18 and r²SCAN's by 0.28. Differences within a host missed by 0.14 eV, which is 90% of their mean size, though those over 0.2 eV had the right sign in 93% of pairs. The only three in oxides (Ga₂O₃ and ZnO) were all about 0.4 eV too shallow (34 to 71% of their depth). HSE06's gaps of GaN and AlN are 8% too narrow, and the other hybrids' 5 to 16% too wide. Oxides' gaps may be further off.", "relaxation_energies": "Missed. 20 were too large by 0.17 eV on average (53% of the measured mean), as an offset and not a factor, and the other hybrids' were larger still. In GaN about 0.07 eV of that comes from how the measured ones are defined. Changes within a host were good to 28%, and those over 0.1 eV had the right sign in 96% of pairs. Ten phonon energies were 37% too low, largely as they leave out the ions beyond the cell.", "light": "Missed. All 16 energies were too low, by 0.45 eV on average (17%; DD-r²SCAN's missed by 12% and HISS's by 11%) and by up to 1.3 in ZnO, though changes over 0.2 eV within a host all had the right sign. Ten widths in GaN were within 11% on average, but their order was unreliable.", "cross_sections": "Missed badly. 30 of 44 got a value. The 16 that release under three times their relaxation energy were off by a median factor of 10, and by up to 10⁵. The other 14 were off by a median factor of about 6,000, and by up to 10¹⁰ or more, nearly all too low, as were all 7 at attractive centres.", "barriers": "Missed. The cross-sections' own had a value for only 11, which missed by 0.02 eV on average, or as much as their size. Of the 16 classical barriers on the curves, 8 were under 0.1 eV, and the rest were 0.12 to 2.3 eV. So a high barrier or a small cross-section here doesn't show that the real capture is slow."}, "known_error": "A random sample, of 69 levels of 25 defects, was repeated in HSE06 in a cell about twice as large, at one k-point. In gaps over 2 eV the levels moved by 0.3% of the gap on average, the relaxation energies by 1.5% of their mean and the barriers by 5% of theirs. In narrower gaps those were 1.3%, 7% and 27%, the last mostly in a few cases. Cross-sections typically moved under twofold, but at worst by over 10⁵ (in Ge). By the later, fuller set of those repeats, about one in nine distances between the minima, and one in seven Huang–Rhys factors, moved by 10% or more. Searching 26 crossings in all coordinates changed their barriers by about 20% of their mean, and lowered 5 by over 0.1 eV. In a small cell, VASP's HSE06 repeated 172 sums of the two relaxation energies to 0.3% of their mean in the wider gaps, and to 0.5% in the narrower. In one more it ended in another electronic state, and was 55% higher. A barrier that rests on an extended curve is rough. Searching 61 defects again, with three times the random moves, found a lower state at 7 of their 183 stable charges (4%).", "definitions": "Q is the mass-weighted distance along the straight line from the higher charge's minimum (x = 0) to the lower's (x = 1). A charge's relaxation energy is its energy at the other's structure above its own minimum. Its phonon energy is from the cell's curvature along Q about that minimum, and its Huang–Rhys factor counts the phonons in its relaxation. A barrier on the curves is the least classical energy at which the two states meet, with the carrier at its band's edge. Tunnelling or a crossing off the line can make a real activation energy far lower, and a repulsive centre's field adds to it. Marcus's is (released − λ)²/4λ, for the mean relaxation energy λ, where the two are within twofold. A capture is inverted if it releases more than the final charge's relaxation energy. Light's energies are vertical ones, between the level and that band's edge. They're given where they lie in the gap and both charges keep the carrier on the defect, and don't show that it glows. A width is at half height, for a Gaussian. It takes one vibration along the line for all those in the cell, and so is narrower than they would give wherever soft and stiff ones both take part. A cross-section is for direct capture by many phonons alone, into one final structure, and is the coefficient over √(3kT/m), with the density-of-states mass. It leaves out capture through excited or hydrogen-like states, other vibrations, Auger capture and light, so a real one can be far larger. The carrier is taken to be in its band, though many oxides trap holes by themselves. A host's atom between the sites, with an empty site beside it, has sometimes just swung aside by about 1 Å, with its bonds whole. A small v is a vacancy.", "notes_with_values_in_HSE06_unless_they_name_another_method": ["In this host HSE06 traps a hole with no defect, about 0.11 eV from its band's edge. So a defect binds one only by as much as its level is deeper than that.", "Some of these results are doubtful; see the notes after them."], "band_gap_eV": {"HSE06": 5.72, "DD-r²SCAN": 6.58, "HISS": 6.58, "r²SCAN": 4.59}, "level_above_valence_band_eV": {"HSE06": 0.17, "DD-r²SCAN": 0.66, "HISS": 0.68}, "distance_between_the_minima_u½Å": {"HSE06": 3.15, "DD-r²SCAN": 3.38, "HISS": 3.53}, "longest_move_of_an_atom_Å": {"HSE06": 0.14, "DD-r²SCAN": 0.16, "HISS": 0.17}, "part_of_each_relaxation_energy_from_ions_beyond_the_cell_eV": 0.28, "states": [{"charge": 2, "net_spin_μB": 3, "structure_in_HSE06": "One Lu lies on a 7-fold site of Hf, with 7 O at 2.13 to 2.28 Å. One Ti lies on a 7-fold site of Hf, with 7 O at 1.82 to 2.19 Å. Those two atoms are 4.00 Å apart.", "relaxation_is_a_rough_one_from_an_extended_curve_in": "HSE06, DD-r²SCAN and HISS", "relaxation_energy_eV": {"HSE06": 1.06, "DD-r²SCAN": 1.13, "HISS": 1.35}, "phonon_energy_meV": {"HSE06": 26, "DD-r²SCAN": 27, "HISS": 27}, "Huang_Rhys_factor": {"HSE06": 33.0, "DD-r²SCAN": 35.0, "HISS": 43.0}}, {"charge": 1, "net_spin_μB": 2, "structure_in_HSE06": "One Lu lies on a 7-fold site of Hf, with 7 O at 2.13 to 2.30 Å. One Ti lies on a 7-fold site of Hf, with 7 O at 1.81 to 2.22 Å. Those two atoms are 3.90 Å apart.", "relaxation_energy_eV": {"HSE06": 1.24, "DD-r²SCAN": 1.35, "HISS": 1.45}, "phonon_energy_meV": {"HSE06": 30, "DD-r²SCAN": 29, "HISS": 29}, "Huang_Rhys_factor": {"HSE06": 35.0, "DD-r²SCAN": 40.0, "HISS": 43.0}}], "electron_capture": {"reaction": "Lu_Hf–Ti_Hf(+2) + e⁻ → Lu_Hf–Ti_Hf(+1)", "centre": "attractive", "energy_released_eV": {"HSE06": 5.55, "DD-r²SCAN": 5.92, "HISS": 5.9}, "barrier_rests_on_an_extended_curve_in": "HSE06, DD-r²SCAN and HISS", "barrier_on_the_curves_eV": {"HSE06": "over 2.5", "DD-r²SCAN": "over 2.5", "HISS": "over 2.5"}, "Marcus's_barrier_eV": {"HSE06": "over 2.5", "DD-r²SCAN": "over 2.5", "HISS": "over 2.5"}, "emitted_light_eV": {"HSE06": 4.31, "DD-r²SCAN": 4.58, "HISS": 4.45}, "its_width_at_0_K_eV": {"DD-r²SCAN": 0.54, "HISS": 0.55}, "no_cross_section": "No usable electron–phonon coupling was obtained."}, "hole_capture": {"reaction": "Lu_Hf–Ti_Hf(+1) + h⁺ → Lu_Hf–Ti_Hf(+2)", "centre": "repulsive", "energy_released_eV": {"HSE06": 0.17, "DD-r²SCAN": 0.66, "HISS": 0.68}, "barrier_rests_on_an_extended_curve_in": "HSE06 and DD-r²SCAN", "barrier_on_the_curves_eV": {"DD-r²SCAN": 0.06, "HISS": 0.09}, "Marcus's_barrier_eV": {"HSE06": 0.21, "DD-r²SCAN": 0.07, "HISS": 0.09}, "absorbed_light_that_frees_the_carrier_eV": {"HSE06": 1.41, "DD-r²SCAN": 2.0, "HISS": 2.13}, "no_cross_section": "No usable electron–phonon coupling was obtained."}, "agreement_between_methods": {"the_level_lies": {"in the gap's lower half": "HSE06, DD-r²SCAN and HISS"}, "the_lower_barrier_on_the_curves_is": {"the hole's": "HSE06, DD-r²SCAN and HISS"}, "the_electron's_capture_is": {"inverted": "HSE06, DD-r²SCAN and HISS"}, "the_hole's_capture_is": {"not inverted": "HSE06, DD-r²SCAN and HISS"}, "range_of_λ_among_the_hybrids_as_percent_of_its_mean": 20}, "atoms_in_HSE06": {"orbital_that_takes_the_carrier": "By Löwdin's projections at x = 0.5 and one k-point, which can make like atoms differ, it has 55% on O9 (mostly p), 11% on O1 (mostly p), 5% on O17 (mostly p) and 5% on O16 (mostly p), and 6% on the half of the atoms that is furthest from the defect.", "bonds_and_near_distances_that_change_most_Å_from_+2_to_+1": ["O1–O9 2.46 → 2.64", "Hf2–O9 2.190 → 2.045", "Hf1–O1 2.341 → 2.207", "Hf2–O18 2.135 → 2.263", "O9–Ti1 2.192 → 2.083", "Hf3–O9 2.174 → 2.065", "O6–Ti1 2.119 → 2.215"], "columns": "atom | place at x = 0, in Å from the defect's middle | move to x = 1, in Å | moments at x = 0 and 1, in μB | Bader charges likewise", "nearest_atoms": ["Lu1 | -1.55 1.25 0.16 | 0.01 0.00 0.01 | 0.01 0.01 | 2.25 2.25", "Ti1 | 1.55 -1.25 -0.16 | -0.07 0.07 -0.05 | -0.03 -0.02 | 2.42 2.42", "O1 | 0.31 -0.03 0.37 | -0.01 0.02 0.14 | 0.21 0.09 | -1.16 -1.22", "O2 | 2.01 -2.65 1.16 | -0.01 0.02 -0.01 | 0.00 0.00 | -1.35 -1.36", "O3 | 2.87 -0.15 -1.16 | 0.02 -0.01 0.02 | 0.00 0.00 | -1.35 -1.35", "O4 | -0.22 -2.35 -0.48 | 0.00 0.01 0.03 | 0.78 0.77 | -0.82 -0.82", "O5 | 2.57 -0.24 1.39 | 0.02 0.03 0.02 | 0.00 0.00 | -1.36 -1.37", "O6 | 2.40 -2.75 -1.40 | 0.03 -0.04 -0.01 | 0.02 0.01 | -1.37 -1.38", "O7 | -0.34 2.89 -0.47 | 0.00 0.00 -0.01 | 0.05 0.05 | -1.34 -1.35", "O8 | -2.23 -0.25 -1.25 | 0.00 0.01 0.00 | 0.01 0.01 | -1.40 -1.41", "O9 | 0.58 -0.59 -2.01 | 0.06 -0.03 -0.02 | 0.73 0.01 | -0.86 -1.32", "O10 | -3.10 2.49 1.28 | 0.01 0.00 0.00 | 0.00 0.00 | -1.41 -1.41", "O11 | -2.67 -0.26 1.44 | 0.01 0.00 0.01 | 0.01 0.01 | -1.41 -1.41", "O12 | -2.71 2.39 -1.45 | 0.00 0.01 0.00 | 0.00 0.00 | -1.41 -1.41", "O13 | -0.67 1.97 2.13 | 0.00 0.02 0.02 | 0.74 0.74 | -0.87 -0.87", "Hf1 | 1.09 0.83 2.41 | -0.01 -0.02 0.00 | 0.01 0.00 | 2.76 2.75", "Hf2 | 1.84 0.99 -2.84 | -0.08 -0.09 0.04 | 0.01 0.00 | 2.78 2.77", "Hf3 | -1.23 -1.71 -2.44 | 0.13 0.06 0.01 | 0.01 0.00 | 2.76 2.77", "O14 | -0.29 -0.49 3.09 | -0.01 0.00 0.05 | 0.08 0.07 | -1.32 -1.33", "O15 | 0.06 1.96 -3.06 | -0.01 0.02 -0.02 | 0.02 0.00 | -1.35 -1.36", "O16 | 0.08 -3.12 -3.05 | -0.03 -0.08 0.01 | 0.08 0.04 | -1.33 -1.35", "O17 | 1.01 0.19 -4.62 | 0.02 0.05 -0.07 | 0.04 0.00 | -1.35 -1.36", "O18 | 2.86 2.45 -4.03 | 0.00 0.01 0.00 | 0.00 0.00 | -1.40 -1.41"]}, "curves_in_HSE06": {"columns": "x | Q in u½Å | the cell's energy in eV above its own minimum, of Lu_Hf–Ti_Hf(+2) | of Lu_Hf–Ti_Hf(+1). Brackets mark a point that the curve leaves out, as one charge's electrons are changing their state there or before it, and a dash one that wasn't obtained.", "points": ["-1.70 | -5.36 | 2.604 | (3.635)", "-1.26 | -3.96 | 1.405 | (2.419)", "-0.83 | -2.62 | 0.607 | (1.606)", "-0.42 | -1.33 | 0.153 | (1.135)", "0.00 | 0.00 | 0.000 | (0.952)", "0.25 | 0.79 | 0.050 | 0.562", "0.50 | 1.58 | 0.187 | 0.254", "0.75 | 2.36 | (0.355) | 0.064", "1.00 | 3.15 | (0.394) | 0.000", "1.37 | 4.32 | (0.532) | 0.147", "1.74 | 5.49 | (0.970) | 0.610", "2.11 | 6.66 | (1.744) | 1.412", "2.49 | 7.86 | (2.919) | 2.613"]}, "host_crystal": {"primitive_cell_Å": ["5.1136 0.0000 -0.0068", "0.0000 5.1816 0.0000", "-0.8647 0.0000 5.2237"], "supercell_matrix": [[-1, 2, -1], [1, 2, 1], [2, -1, -1]], "nearest_image_Å": 12.4, "means_over_directions_in_r²SCAN": {"optical_permittivity": 4.55, "static_permittivity": 17.6, "mean_longitudinal_optical_phonon_meV": 83}, "masses_of_one_band_and_valley_in_HSE06": {"electron": {"density_of_states": 1.6, "harmonic_mean": 1.3}, "hole": {"density_of_states": 3.1, "harmonic_mean": 2.7}}}, "notes_on_the_results": {"notes_with_values_in_HSE06_unless_they_name_another_method": ["In HSE06 the carrier changes its orbital on the defect between the minima. The curves keep to one orbital, so barriers beyond that change are less sure.", "In r²SCAN a carrier spread over the cell on relaxing, so there are no values.", "With no defect, this host traps two holes in HSE06 as an O–O bond, and this level is little deeper than that, if at all. "]}, "run_times": ["HSE06 relaxation and search for lower electronic states in our DFT code, 3 runs (144 atoms): 53 to 55 s each on one H100.", "HSE06 in our DFT code: both charges' relaxations, the points of both curves, and the searches for lower electronic states (144 atoms): 412 s on one H100.", "HSE06 relaxation of the perfect supercell, and band edges in the primitive cell, in our DFT code (144 atoms): 19 s on one H200.", "HSE06 electron–phonon couplings with the band edges in our DFT code (144 atoms): 136 s on one H100.", "DD-r²SCAN in our DFT code: both charges' relaxations, the points of both curves, and the searches for lower electronic states (144 atoms): 446 s on one H100.", "DD-r²SCAN relaxation of the perfect supercell, and band edges in the primitive cell, in our DFT code (144 atoms): 17 s on one H200.", "HISS in our DFT code: both charges' relaxations, the points of both curves, and the searches for lower electronic states (144 atoms): 525 s on one H100.", "HISS relaxation of the perfect supercell, and band edges in the primitive cell, in our DFT code (144 atoms): 49 s on one H200.", "r²SCAN in our DFT code: both charges' relaxations, the points of both curves, and the searches for lower electronic states (144 atoms): 2,337 s on 32 vCPUs (Intel Xeon 6975P-C).", "r²SCAN relaxation of the perfect supercell, and band edges in the primitive cell, in our DFT code (144 atoms): 20 s on 32 vCPUs (AMD EPYC)."]}